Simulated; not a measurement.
{"formula": "CaNiSi2", "space_group": "Cmcm", "property": "surface energy and work function", "of": {"face": "(1 0 0)", "termination": "CaNiSi2, with CaNiSi2 at 2.04 Å beneath it as cut"}, "method": {"name": "r²SCAN on a slab", "program": "dft", "known_error": "In our r²SCAN tests, work functions were 0.2 eV too low on average and up to 0.7 (37 faces of 16 crystals), and five elements' mean surface energies within 21% of measurement; compounds' are untested."}, "notes": ["The slab has no spin, so any moment that Ni would take up at the face is left out.", "The surface stress is rough: in our test on one face of a metal, it went from 0.8 to 1.9 N/m with the mesh and the thickness.", "The cut breaks 24.5 Ca–Si (3.04 to 3.22 Å), 12.2 Ca–Ni (3.06 Å) and 6.1 Ni–Si (2.37 Å) bonds per nm², for the two new faces together.", "The slab is bare and stoichiometric. A learned potential (PET-OMat) chose its cut and starting positions, from which r²SCAN relaxed it. A reconstruction may have been missed, and no other thickness was tried."], "structure": {"cell": {"a": 4.083, "b": 16.766, "c": 3.896}, "sites": [["Ca", "4c", 0, 0.1078, 0.25], ["Ni", "4c", 0, 0.3224, 0.25], ["Si", "4c", 0, 0.4591, 0.25], ["Si", "4c", 0, 0.7507, 0.25]], "relaxed_in": "r²SCAN", "starting_structure": "a calculated one from the Materials Cloud three-dimensional crystals database, as copied in the data set Massive Atomic Diversity", "slab": {"atoms": 48, "thickness_A": 12.3, "surface_cell": {"a": 3.9, "b": 16.77, "gamma": 90.0}}}, "values": {"surface_energy_J_per_m2": 1.23, "work_function_eV": 3.62, "tensile_surface_stress_averaged_over_directions_N_per_m": 0.7, "outer_atoms_move_out_from_slab_middle_A": {"Ca": 0.04, "Si": {"least": -0.14, "greatest": 0.2}, "Ni": -0.16}}, "ground_state": {"method": "r²SCAN", "program": "dft", "energy_above_hull_meV_per_atom": 0, "magnetic_order": "none"}, "run_times": {"this_property": ["The learned potential PET-OMat, first guess at the structure, which DFT may not use (8 atoms): 15 s on 4 vCPUs (AMD EPYC).", "The learned potential PET-OMat, screening and relaxations of candidate slabs, 3 runs (at most 112 atoms): from 41 s (1 face) to 3.4 min (14 faces) on 16 vCPUs (AMD EPYC), summing to 4.8 min.", "r²SCAN relaxation in a fixed cell, 4 runs (cell with vacuum, 5 steps): from 19 s (16 atoms, 90 k-points) to 50 s (48 atoms, 30 k-points) on 16 vCPUs (AMD EPYC), summing to 2.2 min.", "r²SCAN single point, 8 runs: from 16 s (8 atoms, 1,792 k-points) to 59 s (48 atoms, 56 k-points, cell with vacuum) on 16 vCPUs (AMD EPYC), summing to 4.0 min.", "Together these used 3.0 vCPU-hours.", "These runs were for 4 cuts of its faces together."]}}